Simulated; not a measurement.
{"formula": "NaMoSi2O6", "space_group": "C2/c", "property": "orbital make-up of the electronic states", "method": {"name": "r²SCAN+U (U = 2.7 eV on Mo), with Löwdin's projections of the states", "program": "our DFT code", "known_error": "In our tests on eleven compounds of Cr to Ni, VASP's U, which acts on other orbitals than our DFT code's, gave the d states 1 to 9 points more of the valence edge, in one made the lowest empty state another band's, and moved the d states' centre up by up to 0.4 eV and the anion's p down by up to 0.6 in the five where those were compared, while another choice of orbitals often changes a share by 10 to 60% of itself."}, "notes": ["Our DFT code projects the states on free atoms' orbitals, made orthogonal by Löwdin's method, and our own script averages over energy, so counts and shares are approximate.", "A shell's centre is the mean energy of the middle 80% of its filled states, over all its element's atoms, and its marks are the means around their 10% and 90% points. Its count includes its share of the bonds, so a formally empty shell has one too.", "What a shell has below the lowest energy that is counted, as in the 2s bands of N, O and F, is left out, so its count can be short.", "Energies are from the valence-band top, and states are counted down to −12 eV. A shell may have gaps between its marks, so its centre is a mean and needn't be a level. Weight in a distant band can pull a mark far out, and the centre too.", "The U lowers the filled states of the shell that it acts on and raises the empty ones, so these figures depend on its size.", "The shares of the highest filled and the lowest empty state are means over any states that are degenerate with them. Those within 0.3 eV can differ, since a flatter band nearby can outweigh that state.", "The rest of the states lies in shells that aren't named, such as most elements' outer s, or in no orbital, as between the atoms. Most metals' empty p shells aren't projected on, so their neighbours' counts and shares take in part of that weight.", "The remaining notes are on the crystal's structure and ground state.", "In r²SCAN+U, our DFT code puts Mo₂O₃, of which our lists have no measured sample, 0.2 eV per Mo below a mixture of Mo and MoO₂, with the metal at its fitted energy. VASP, whose U acts on other orbitals, puts it 0.1 eV above. So the energy of a reaction in which trivalent Mo changes its valence is unsure by a few tenths of an eV per Mo, which can bear on the energy above the hull.", "The gap in r²SCAN+U may be too narrow, but a U on Mo or W can also open a gap in a crystal that is really a metal.", "r²SCAN+U can choose the wrong magnetic order, or give one to a crystal that really has none."], "values": {"filled_shells": {"Mo 4d": {"electrons_per_atom": 4.0, "centre_eV": -2.8, "lower_mark_eV": -6.2, "upper_mark_eV": -0.3}, "Si 3p": {"electrons_per_atom": 0.9, "centre_eV": -5.92, "lower_mark_eV": -8.5, "upper_mark_eV": -2.8}, "O 2p": {"electrons_per_atom": 5.1, "centre_eV": -4.24, "lower_mark_eV": -7.5, "upper_mark_eV": -1.9}}, "shares_within_0.3_eV_of_the_valence_band_top_percent": {"Mo 4d": 48, "O 2p": 48, "Si 3p": 1, "the rest": 3}, "shares_within_0.3_eV_of_the_conduction_band_bottom_percent": {"Mo 4d": 68, "O 2p": 12, "Si 3p": 5, "the rest": 15}, "shares_of_the_highest_filled_state_percent": {"O 2p": 51, "Mo 4d": 46, "Si 3p": 1, "the rest": 2}, "shares_of_the_lowest_empty_state_percent": {"Mo 4d": 69, "O 2p": 9, "Si 3p": 4, "the rest": 18}}, "structure": {"cell": {"a": 9.697, "b": 9.366, "c": 4.95, "beta": 98.33}, "sites": [["Na", "4e", 0, 0.0863, 0.25], ["Mo", "4e", 0, 0.7214, 0.25], ["Si", "8f", 0.2038, 0.4086, 0.2875], ["O", "8f", 0.1193, 0.2811, 0.1352], ["O", "8f", 0.1306, 0.1109, 0.6643], ["O", "8f", 0.1548, 0.4429, 0.5977]], "relaxed_in": "r²SCAN+U (U = 2.7 eV on Mo)", "starting_structure": "a calculated one from the Alexandria database"}, "ground_state": {"method": "r²SCAN+U", "program": "our DFT code", "energy_above_hull_meV_per_atom": 65, "magnetic_order": "antiferromagnetic"}, "run_times": {"this_property": ["Our DFT code, r²SCAN+U single point with density of states (40 atoms, 48 k-points, 504-point k-mesh for the density of states, spin-polarised): 2.0 min on 16 vCPUs (AMD EPYC)."]}}